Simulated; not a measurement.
{"formula": "(H3O)K(HSO4)2", "space_group": "P2_1/c", "property": "point defect", "of": {"defect": "O vacancy", "site_is_one_of": [["O", "4e", 0.0537, 0.1187, 0.9839], ["O", "4e", 0.0848, 0.6746, 0.7939], ["O", "4e", 0.1282, 0.2167, 0.405], ["O", "4e", 0.1993, 0.746, 0.5824], ["O", "4e", 0.2488, 0.5057, 0.1003], ["O", "4e", 0.2951, 0.5716, 0.3681], ["O", "4e", 0.4287, 0.2279, 0.6405], ["O", "4e", 0.4564, 0.0986, 0.274], ["O", "4e", 0.5013, 0.5654, 0.6763]]}, "method": {"name": "r²SCAN supercell at one k-point, searched from several starting structures in PBEsol, corrected for its size, and set against HSE06's band edges", "program": "VASP 6.6.1, with our DFT code for the band edges and the permittivity, and pydefect 0.10.1 for the correction", "known_error": "Seven anion vacancies' levels were 0.6 eV from measured ones on average; formation energies were 0.5 eV off for Schottky and Frenkel pairs, nearly all in halides, and a like calculation of neutral oxygen vacancies was 0.8 eV off."}, "notes": ["The remaining notes are on the crystal's structure and ground state.", "The gap in r²SCAN is typically 20 to 30% too narrow, by our tests."], "caution": "Some of these results are doubtful; see the notes after them.", "values": {"stable_charges": null, "transition_levels": null, "formation_energy_with_fermi_level_at_valence_band_top_eV": null, "formation_energy_with_fermi_level_in_mid_gap_eV": null}, "structure": {"cell": {"a": 7.213, "b": 13.502, "c": 8.48, "beta": 105.89}, "sites": [["K", "4e", 0.0942, 0.0291, 0.2756], ["H", "4e", 0.1633, 0.7271, 0.9678], ["H", "4e", 0.2998, 0.2234, 0.5498], ["H", "4e", 0.3751, 0.5707, 0.485], ["H", "4e", 0.4426, 0.2073, 0.2017], ["H", "4e", 0.4524, 0.1692, 0.715], ["S", "4e", 0.0155, 0.7027, 0.622], ["S", "4e", 0.4011, 0.5263, 0.2461], ["O", "4e", 0.0537, 0.1187, 0.9839], ["O", "4e", 0.0848, 0.6746, 0.7939], ["O", "4e", 0.1282, 0.2167, 0.405], ["O", "4e", 0.1993, 0.746, 0.5824], ["O", "4e", 0.2488, 0.5057, 0.1003], ["O", "4e", 0.2951, 0.5716, 0.3681], ["O", "4e", 0.4287, 0.2279, 0.6405], ["O", "4e", 0.4564, 0.0986, 0.274], ["O", "4e", 0.5013, 0.5654, 0.6763]], "relaxed_in": "r²SCAN", "starting_structure": "a calculated one from the Materials Project"}, "ground_state": {"method": "r²SCAN", "program": "our DFT code", "energy_above_hull_meV_per_atom": 0, "magnetic_order": "none"}, "notes_on_the_results": {"notes": ["Charges from +2 to 0 were calculated, in a supercell of 136 atoms whose images lie 9.5 Å apart. There, at one mean-value k-point, away from Γ, VASP relaxed six defect structures with PBEsol, and then, with r²SCAN, the best at each charge that the defect held. A relaxation stops, often at its first step in the second functional, once it is predicted to gain under 4 meV more in the first or 8 meV in the second, and that gain is counted. One that runs out of steps may have up to 50 meV left. The size correction (after Kumagai and Oba) uses a static permittivity of 4.3 to 5.8 by axis. Of the nine sites that O has, only three were calculated.", "The band edges are HSE06's, by our DFT code, 7.5 eV apart. Aligned by the mean electrostatic potential, HSE06's valence-band top lies 0.84 eV below r²SCAN's, and its conduction-band bottom 0.37 eV above r²SCAN's, whose gap is 6.33 eV with the supercell's settings. Unless it is said below, a deep level stays put while those edges move, so its depth changes by that edge's shift.", "The defect's levels aren't settled, since at a charge of +2 a run didn't finish or didn't settle.", "The study goes on without counting those runs of the defect, so none of the numbers below is settled. That leaves no calculated state at a charge of +2, though one there may be stable. It may lie far lower, so any formation energy below may be far too high, and any charge beyond those that were calculated is a guess. As the Fermi level rises through the gap, the defect's charge goes from +1 to 0. (+1/0) lies 1.38 eV above the valence-band top and 6.16 eV below the conduction-band bottom.", "At a charge of +1, with one unpaired electron and 95% of the atoms' spin on one S and three O, its nearest S (at first 1.44 Å away) moves about 0.15 Å outwards. At a charge of 0, its nearest S (at first 1.44 Å away) moves about 0.1 Å inwards.", "Formation energy, not settled: 0.75 eV with the Fermi level in mid-gap (−0.63 eV at the valence-band top and 0.75 eV at the conduction-band bottom), under the conditions of growth that favour the defect most, with a chemical potential, counted from the element at 0 K, of −1.79 eV for O, in equilibrium with H₂ gas at 1000 K and 1 bar, elemental S and solid KHSO₄ from the Materials Project. Under the conditions that favour it least, it costs 0.69 eV more. Where the energy is below zero, the defect would form until it had moved the Fermi level.", "At a charge of +1 the defect can capture an electron from the conduction-band bottom, which frees 6.16 eV. Its luminescence isn't settled, since its levels aren't, so these numbers are only for information. The atoms then move, by 5.1 amu^½ Å in mass-weighted distance, and give 2.65 eV to phonons, so the emission peaks at 3.51 eV. Of that relaxation, 0.44 eV is the correction for the cell's size, mostly for the ions' polarisation beyond it. The motion and its forces are only those within the cell. By the forces that set off that motion, the phonons' mean energy is 117 meV, and so the Huang–Rhys factor is 23. That makes the band 1.31 eV wide at half its height in the cold, and 1.33 eV at 300 K. The two states' parabolas cross 1.2 eV up, which is the classical barrier to capture without light. Any error in HSE06's gap passes into these energies.", "At a charge of +2 at least one starting structure didn't settle, or rearranged the whole cell, and is left out. It didn't settle on every site, so a lower one may have been missed. No run was made at a negative charge, since the search stops where PBEsol shows no level of the defect's own for more electrons, so such a state isn't ruled out."]}, "run_times": {"this_property": ["Our DFT code, r²SCAN single point, 2 runs (68 atoms): 11 s (12 k-points) and 19 s (48 k-points) on 16 vCPUs (AMD EPYC).", "Our DFT code, HSE06 single point (68 atoms, 8 k-points): 2.2 min on 32 vCPUs (AMD EPYC).", "Our DFT code, r²SCAN single point with band energies (68 atoms, 24 k-points, bands at 4 k-points): 18 s on 16 vCPUs (AMD EPYC).", "Our DFT code, r²SCAN DFPT Γ-point phonons, permittivity and Born charges with their ground state (68 atoms, 12 k-points, further k-points of its own for the field's response): 4.2 min on 16 vCPUs (AMD EPYC).", "pydefect, finite-size charge corrections, 5 runs: 3 to 5 s each on 4 vCPUs (AMD EPYC), summing to 18 s.", "Its runs, timed or not, include those on the perfect crystal, and any on an element, but not those behind its hull of competing phases."]}}